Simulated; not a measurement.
{"formula": "MgZnAl4", "space_group": "Cmc2_1", "property": "optical response and colour of a metal", "method": {"name": "r²SCAN", "program": "dft", "known_error": "In our tests on 21 metals, its reflectance near 633 nm missed the measured one by 4 percentage points in the median, but by 19 to 28 in copper, TiN and AuAl₂, and in an earlier test by 38 in VN."}, "notes": ["The spectrum is that of independent particles, without local fields or spin–orbit coupling. The free electrons' damping isn't calculated, but taken as 0.1 eV. The transitions between bands are smeared by 0.1 eV, and their lifetimes, which would smooth peaks and dips, are left out.", "A reflectance is a flat surface's at normal incidence, and the colour is that of its mirror reflection in daylight. They and ε are means over polarisations. The film is free-standing and has that mean ε, and the sunlight is AM1.5G. The sphere is far smaller than the wavelength, and a value for a range is a mean over photon energy. The dip is the lowest clear local minimum from 390 to 750 nm, and its place is only rough.", "The lowest plasmon is taken as the first energy at which ε₁ rises through zero with an ε₂ under 2, or under 5 if that zero is sharp. The strongest peak of energy loss can lie far higher. Over 8 eV ε₁ often grazes zero, so the plasmon can be many eV wide, and another zero could have counted. Its energy hasn't been tested against measurement."], "values": {"unscreened_plasma_energy_of_free_electrons_eV": 9.25, "least_unscreened_plasma_energy_over_polarisations_eV": 8.68, "polarisation_of_plasmon_and_onset": "along a", "lowest_plasmon_eV": 14.74, "interband_onset_eV": null, "reflectance_percent": {"450 nm": 88, "550 nm": 86, "633 nm": 84, "650 nm": 84}, "permittivity_at_633_nm": {"ε1": -40, "ε2": 30}, "dip_in_reflectance": {"wavelength_nm": 720, "reflectance_percent": 82}, "interband_ε2": {"0.5 eV": 153, "0.75 eV": 82, "1 eV": 45, "1.25 eV": 29, "1.5 eV": 26, "2 eV": 28, "3 eV": 7.6, "5 eV": 1.3}, "plasmonic_quality_−ε1/ε2_at_633_nm": 1.3, "colour_CIELAB": {"L*": 94, "a*": -1, "b*": -2, "C*": 2}, "sunlight_absorbed_by_an_opaque_piece_percent": 12, "daylight_through_a_10_nm_film_percent": 9, "width_of_hyperbolic_range_eV": 0.0, "absorption_of_a_small_sphere_in_water_um2_per_um3": {"400 to 700 nm": 3.8, "700 to 1350 nm": 1.2}, "mean_interband_ε2_from_800_to_2500_nm": 58}, "structure": {"cell": {"a": 4.034, "b": 12.305, "c": 8.044}, "sites": [["Mg", "4a", 0, 0.1679, 0], ["Zn", "4a", 0, 0.334, 0.2517], ["Al", "4a", 0, -0.0004, 0.7527], ["Al", "4a", 0, 0.1638, 0.5062], ["Al", "4a", 0, 0.3352, 0.7541], ["Al", "4a", 0, 0.4963, 0.0043]], "relaxed_in": "r²SCAN", "starting_structure": "a calculated one from the Alexandria database"}, "ground_state": {"method": "r²SCAN", "program": "dft", "energy_above_hull_meV_per_atom": 76, "magnetic_order": "none"}, "notes_on_the_results": {"notes": ["The free electrons' plasma energy is 9.25 eV (9.7 along a, 8.7 along b and 9.4 along c). The plasmon is given for light polarised along a, where the crystal conducts best. With the transitions between bands, the lowest plasmon lies at 14.74 eV, where that polarisation's ε₁ rises through zero and ε₂, with the free electrons' part, is 0.16.", "Up to 8 eV, the mean ε₂ of the transitions between bands has a local peak of 35 at 1.8 eV. For light polarised along a, the ε₂ of the transitions between bands is already over 1 at 0.3 eV, the lowest energy that is looked at, so no onset is given. A clear window, in which it stays under 1 just above the plasmon, is looked for only where the plasmon lies under 5 eV.", "At 633 nm, depending on the polarisation, it reflects 82% along a, 85% along b and 85% along c, a contrast of 4 points by the unrounded values.", "The absorption of a small sphere of it in water has no strong, clear peak between 0.5 and 5 eV, but rises to 34 μm² per μm³ by 5 eV. The sphere's plasmon needs ε₁ near −3.5 and a small ε₂."]}, "run_times": {"this_property": ["r²SCAN single point with independent-particle optics (12 atoms, 288 k-points, 144-point k-mesh for the optics, 97 bands, k·p interpolation between the k-points): 2.3 min on 4 vCPUs (AMD EPYC)."]}}